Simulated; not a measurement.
{"series": "On LiF(100), a compound of Al hands one CH₃ to one Li atom, and leaves with one of the surface's halogen atoms", "what_changes": "the ligands that stay", "about": "These values are gathered from the members' own records, and the series may have further members that aren't given here. A pair of members is compared in the methods that have both. The methods disagree on it if two put it in opposite orders, each by more than any stated margin, and it's otherwise too close to tell if one is within that margin. Signs are counted likewise. A percentage is null where the mean size is within the margin. Agreement between methods doesn't show that they're right.", "quantities": [{"quantity": "the largest rise on the whole way from the reactants to the products, any desorption included, in eV", "methods_and_checks": ["A model of a step in thermal atomic layer etching. Materials and reagents are varied systematically, so this pair needn't be a known or workable etch. A star marks what is bound to the surface. Each gas is the one written molecule, though some would condense or form dimers, as those of Al and Ga do strongly. Plane-wave PAW DFT on slabs in the DFT code, with no zero-point terms. A learned potential proposed the structures, r²SCAN+rVV10 converged them, and any other method is a single point on those. This sort missed our check against the temperatures at which chlorosilanes begin to exchange Cl for F on fluoride powders, which tests only an order. Over 14 cases, the path's highest point over the free reagent in r²SCAN+rVV10 put 16 of 22 like pairs (73%) in the measured order, where the mark was 75% and chance gives 50%. No other reagent or sort of surface was tested. Si(CH₃)₄, which doesn't react, lay above SiCl₄ on 5 of the 5 fluorides that have both values, where the mark was 5 of 6. No single step's measured barrier was found. RPBE has no dispersion term, so can put a state that dispersion binds, as it does a large adsorbed molecule, far too high. The methods' agreement is therefore also counted without it. A search with twice the effort and another seed led DFT to a highest saddle or a product over 0.1 eV lower in 8 of 28 repeated cases (by up to 1.19 eV), and to another sort of outcome in 3. On bare oxides alone, it found a lower one in 4 of 7. "], "members": [{"member": "Al(CH₃)₃", "note": "F* + Al(CH₃)₃ → CH₃* + AlF(CH₃)₂. Al goes to a bridging F that isn't bonded to that Li atom. Once the gas had left, the ligand moved to another atom. The path was followed only to where the leaving halogen is still bonded to the surface, so a saddle may follow, and the rise may be larger. No saddle was found on its path. Its own record lists a doubt.", "r²SCAN+rVV10": 2.71, "HSE06-D3(BJ)": 2.83, "rev-vdW-DF2": 2.44, "RPBE": 1.73, "ωB97M-V": 2.6}, {"member": "AlCl(CH₃)₂", "note": "F* + AlCl(CH₃)₂ → CH₃* + AlFCl(CH₃). Al goes to a bridging F of the same Li atom. The path starts after a move of one of the surface's F, whose barrier is unknown. In r²SCAN+rVV10 this path's own products lie 1.0 eV above the saddle. No path was converged up to one of its minima, so a higher saddle may lie there. Its own record lists a doubt.", "r²SCAN+rVV10": 3.09, "HSE06-D3(BJ)": 3.24, "rev-vdW-DF2": 2.83, "RPBE": 2.28, "ωB97M-V": 3.0}, {"member": "AlF(CH₃)₂", "note": "F* + AlF(CH₃)₂ → CH₃* + AlF₂(CH₃). Al goes to a bridging F of the same Li atom. The path was followed only to where the leaving halogen is still bonded to the surface, so a saddle may follow, and the rise may be larger. No saddle was found on its path. Its own record lists a doubt.", "r²SCAN+rVV10": 3.23, "HSE06-D3(BJ)": 3.28, "rev-vdW-DF2": 2.92, "RPBE": 2.29, "ωB97M-V": 3.09}], "agreement": {"margin": 0.03, "all methods but RPBE": {"on_each_member's_sign": {"agree": 3, "disagree": 0}, "on_each_pair's_order": {"agree": 3, "disagree": 0}}, "all methods": {"on_each_member's_sign": {"agree": 3, "disagree": 0}, "on_each_pair's_order": {"agree": 2, "disagree": 0, "too_close_to_tell": 1}}, "HSE06-D3(BJ) against r²SCAN+rVV10": {"on_each_member's_sign": {"agree": 3, "disagree": 0}, "on_each_pair's_order": {"agree": 3, "disagree": 0}, "mean_difference": 0.107, "mean_absolute_difference_as_percent_of_the_mean_size": 3.5, "mean_absolute_difference_in_changes_between_members_as_percent_of_their_mean_size": 19.2}, "rev-vdW-DF2 against r²SCAN+rVV10": {"on_each_member's_sign": {"agree": 3, "disagree": 0}, "on_each_pair's_order": {"agree": 3, "disagree": 0}, "mean_difference": -0.28, "mean_absolute_difference_as_percent_of_the_mean_size": 9.3, "mean_absolute_difference_in_changes_between_members_as_percent_of_their_mean_size": 9.6}, "ωB97M-V against r²SCAN+rVV10": {"on_each_member's_sign": {"agree": 3, "disagree": 0}, "on_each_pair's_order": {"agree": 3, "disagree": 0}, "mean_difference": -0.113, "mean_absolute_difference_as_percent_of_the_mean_size": 3.8, "mean_absolute_difference_in_changes_between_members_as_percent_of_their_mean_size": 9.6}, "RPBE against r²SCAN+rVV10": {"on_each_member's_sign": {"agree": 3, "disagree": 0}, "on_each_pair's_order": {"agree": 2, "disagree": 0, "too_close_to_tell": 1}, "mean_difference": -0.91, "mean_absolute_difference_as_percent_of_the_mean_size": 30.2, "mean_absolute_difference_in_changes_between_members_as_percent_of_their_mean_size": 32.7}}}, {"quantity": "the adsorption energy, in eV", "methods_and_checks": ["A model of a step in thermal atomic layer etching. Materials and reagents are varied systematically, so this pair needn't be a known or workable etch. A star marks what is bound to the surface. Each gas is the one written molecule, though some would condense or form dimers, as those of Al and Ga do strongly. Plane-wave PAW DFT on slabs in the DFT code, with no zero-point terms. A learned potential proposed the structures, r²SCAN+rVV10 converged them, and any other method is a single point on those. This sort missed our check against the temperatures at which chlorosilanes begin to exchange Cl for F on fluoride powders, which tests only an order. Over 14 cases, the path's highest point over the free reagent in r²SCAN+rVV10 put 16 of 22 like pairs (73%) in the measured order, where the mark was 75% and chance gives 50%. No other reagent or sort of surface was tested. Si(CH₃)₄, which doesn't react, lay above SiCl₄ on 5 of the 5 fluorides that have both values, where the mark was 5 of 6. No single step's measured barrier was found. RPBE has no dispersion term, so can put a state that dispersion binds, as it does a large adsorbed molecule, far too high. The methods' agreement is therefore also counted without it. A search with twice the effort and another seed led DFT to a highest saddle or a product over 0.1 eV lower in 8 of 28 repeated cases (by up to 1.19 eV), and to another sort of outcome in 3. On bare oxides alone, it found a lower one in 4 of 7. "], "members": [{"member": "Al(CH₃)₃", "note": "F* + Al(CH₃)₃ → CH₃* + AlF(CH₃)₂. The gas is bound as an adduct, by its Al to the surface's F. Once the gas had left, the ligand moved to another atom. Its own record lists a doubt.", "r²SCAN+rVV10": -1.23, "HSE06-D3(BJ)": -1.41, "rev-vdW-DF2": -0.97, "RPBE": -0.18, "ωB97M-V": -1.15}, {"member": "AlCl(CH₃)₂", "note": "F* + AlCl(CH₃)₂ → CH₃* + AlFCl(CH₃). The gas is bound as an adduct, by its Al to the surface's F. Its own record lists a doubt.", "r²SCAN+rVV10": -1.45, "HSE06-D3(BJ)": -1.65, "rev-vdW-DF2": -1.19, "RPBE": -0.46, "ωB97M-V": -1.38}, {"member": "AlF(CH₃)₂", "note": "F* + AlF(CH₃)₂ → CH₃* + AlF₂(CH₃). The gas is bound as an adduct, by its Al to the surface's F. Its own record lists a doubt.", "r²SCAN+rVV10": -1.61, "HSE06-D3(BJ)": -1.73, "rev-vdW-DF2": -1.3, "RPBE": -0.6, "ωB97M-V": -1.5}], "agreement": {"margin": 0.03, "all methods but RPBE": {"on_each_member's_sign": {"agree": 3, "disagree": 0}, "on_each_pair's_order": {"agree": 3, "disagree": 0}}, "all methods": {"on_each_member's_sign": {"agree": 3, "disagree": 0}, "on_each_pair's_order": {"agree": 3, "disagree": 0}}, "HSE06-D3(BJ) against r²SCAN+rVV10": {"on_each_member's_sign": {"agree": 3, "disagree": 0}, "on_each_pair's_order": {"agree": 3, "disagree": 0}, "mean_difference": -0.167, "mean_absolute_difference_as_percent_of_the_mean_size": 11.7, "mean_absolute_difference_in_changes_between_members_as_percent_of_their_mean_size": 21.1}, "rev-vdW-DF2 against r²SCAN+rVV10": {"on_each_member's_sign": {"agree": 3, "disagree": 0}, "on_each_pair's_order": {"agree": 3, "disagree": 0}, "mean_difference": 0.277, "mean_absolute_difference_as_percent_of_the_mean_size": 19.3, "mean_absolute_difference_in_changes_between_members_as_percent_of_their_mean_size": 13.2}, "ωB97M-V against r²SCAN+rVV10": {"on_each_member's_sign": {"agree": 3, "disagree": 0}, "on_each_pair's_order": {"agree": 3, "disagree": 0}, "mean_difference": 0.0867, "mean_absolute_difference_as_percent_of_the_mean_size": 6.1, "mean_absolute_difference_in_changes_between_members_as_percent_of_their_mean_size": 10.5}, "RPBE against r²SCAN+rVV10": {"on_each_member's_sign": {"agree": 3, "disagree": 0}, "on_each_pair's_order": {"agree": 3, "disagree": 0}, "mean_difference": 1.02, "mean_absolute_difference_as_percent_of_the_mean_size": 71.1, "mean_absolute_difference_in_changes_between_members_as_percent_of_their_mean_size": 15.8}}}, {"quantity": "the reaction energy, in eV", "methods_and_checks": ["A model of a step in thermal atomic layer etching. Materials and reagents are varied systematically, so this pair needn't be a known or workable etch. A star marks what is bound to the surface. Each gas is the one written molecule, though some would condense or form dimers, as those of Al and Ga do strongly. Plane-wave PAW DFT on slabs in the DFT code, with no zero-point terms. A learned potential proposed the structures, r²SCAN+rVV10 converged them, and any other method is a single point on those. This sort missed our check against the temperatures at which chlorosilanes begin to exchange Cl for F on fluoride powders, which tests only an order. Over 14 cases, the path's highest point over the free reagent in r²SCAN+rVV10 put 16 of 22 like pairs (73%) in the measured order, where the mark was 75% and chance gives 50%. No other reagent or sort of surface was tested. Si(CH₃)₄, which doesn't react, lay above SiCl₄ on 5 of the 5 fluorides that have both values, where the mark was 5 of 6. No single step's measured barrier was found. RPBE has no dispersion term, so can put a state that dispersion binds, as it does a large adsorbed molecule, far too high. The methods' agreement is therefore also counted without it. A search with twice the effort and another seed led DFT to a highest saddle or a product over 0.1 eV lower in 8 of 28 repeated cases (by up to 1.19 eV), and to another sort of outcome in 3. On bare oxides alone, it found a lower one in 4 of 7. "], "members": [{"member": "Al(CH₃)₃", "note": "F* + Al(CH₃)₃ → CH₃* + AlF(CH₃)₂. Once the gas had left, the ligand moved to another atom. Its own record lists a doubt.", "r²SCAN+rVV10": 1.48, "HSE06-D3(BJ)": 1.42, "rev-vdW-DF2": 1.48, "RPBE": 1.55, "ωB97M-V": 1.45}, {"member": "AlCl(CH₃)₂", "note": "F* + AlCl(CH₃)₂ → CH₃* + AlFCl(CH₃). Its own record lists a doubt.", "r²SCAN+rVV10": 1.64, "HSE06-D3(BJ)": 1.58, "rev-vdW-DF2": 1.64, "RPBE": 1.71, "ωB97M-V": 1.62}, {"member": "AlF(CH₃)₂", "note": "F* + AlF(CH₃)₂ → CH₃* + AlF₂(CH₃). Its own record lists a doubt.", "r²SCAN+rVV10": 1.62, "HSE06-D3(BJ)": 1.55, "rev-vdW-DF2": 1.62, "RPBE": 1.69, "ωB97M-V": 1.59}], "agreement": {"margin": 0.03, "all methods but RPBE": {"on_each_member's_sign": {"agree": 3, "disagree": 0}, "on_each_pair's_order": {"agree": 2, "disagree": 0, "too_close_to_tell": 1}}, "all methods": {"on_each_member's_sign": {"agree": 3, "disagree": 0}, "on_each_pair's_order": {"agree": 2, "disagree": 0, "too_close_to_tell": 1}}, "HSE06-D3(BJ) against r²SCAN+rVV10": {"on_each_member's_sign": {"agree": 3, "disagree": 0}, "on_each_pair's_order": {"agree": 2, "disagree": 0, "too_close_to_tell": 1}, "mean_difference": -0.0633, "mean_absolute_difference_as_percent_of_the_mean_size": 4.0, "mean_absolute_difference_in_changes_between_members_as_percent_of_their_mean_size": 6.3}, "rev-vdW-DF2 against r²SCAN+rVV10": {"on_each_member's_sign": {"agree": 3, "disagree": 0}, "on_each_pair's_order": {"agree": 2, "disagree": 0, "too_close_to_tell": 1}, "mean_difference": 0.0, "mean_absolute_difference_as_percent_of_the_mean_size": 0.0, "mean_absolute_difference_in_changes_between_members_as_percent_of_their_mean_size": 0.0}, "ωB97M-V against r²SCAN+rVV10": {"on_each_member's_sign": {"agree": 3, "disagree": 0}, "on_each_pair's_order": {"agree": 2, "disagree": 0, "too_close_to_tell": 1}, "mean_difference": -0.0267, "mean_absolute_difference_as_percent_of_the_mean_size": 1.7, "mean_absolute_difference_in_changes_between_members_as_percent_of_their_mean_size": 6.3}, "RPBE against r²SCAN+rVV10": {"on_each_member's_sign": {"agree": 3, "disagree": 0}, "on_each_pair's_order": {"agree": 2, "disagree": 0, "too_close_to_tell": 1}, "mean_difference": 0.07, "mean_absolute_difference_as_percent_of_the_mean_size": 4.4, "mean_absolute_difference_in_changes_between_members_as_percent_of_their_mean_size": 0.0}}}]}